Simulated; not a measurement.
{"formula": "Gd2SiO5", "space_group": "C2/c", "property": "vacancy", "of": {"defect": "O vacancy", "site": ["O", "8f", 0.2049, 0.1433, 0.6729], "charge": 0}, "method": {"name": "r²SCAN supercell, relaxed in a fixed cell", "program": "dft", "known_error": "In 25 pure metals the vacancy's energy was 0.3 eV from the measured one on average and up to 1.1 eV off, and O's in twelve oxides 0.8 eV and up to 1.9; no alloy or metallic compound was checked, and of magnetic compounds only two oxides, whose O vacancies were 0.3 and 0.9 eV too high."}, "notes": ["It is in an antiferromagnetic supercell of 96 atoms that repeats every 10.6 Å.", "In the compound the chemical potential of O is at most its element's, and wherever it is lower, the vacancy costs less by as much.", "Only the neutral defect was calculated, though in a crystal with a gap a charged one may cost less.", "An element's sites are numbered in the order in which the structure lists them.", "The remaining notes are on the crystal's structure and ground state.", "The gap in r²SCAN is typically 20 to 30% too narrow, by our tests.", "r²SCAN can choose the wrong magnetic order, or give one to a crystal that really has none."], "structure": {"cell": {"a": 14.57, "b": 6.811, "c": 10.578, "beta": 122.15}, "sites": [["Gd", "8f", 0.0369, 0.246, 0.4641], ["Gd", "8f", 0.1422, 0.1253, 0.8338], ["Si", "8f", 0.1806, 0.4102, 0.3089], ["O", "8f", 0.0181, 0.0947, 0.8978], ["O", "8f", 0.0909, 0.4966, 0.6465], ["O", "8f", 0.1186, 0.2138, 0.3174], ["O", "8f", 0.1987, 0.4367, 0.9388], ["O", "8f", 0.2049, 0.1433, 0.6729]], "relaxed_in": "r²SCAN", "starting_structure": "a calculated one from the Open Quantum Materials Database"}, "values": {"formation_energy_with_its_atom_put_in_its_element_eV": 6.14, "the_same_with_no_atom_moved_eV": 6.47, "element_as": "O₂ molecules", "change_of_net_moment_muB": 0.0}, "ground_state": {"method": "r²SCAN", "program": "dft", "energy_above_hull_meV_per_atom": 0, "magnetic_order": "antiferromagnetic"}, "notes_on_the_results": {"notes": ["Of the sites that DFT relaxed, the cheapest is O5.", "Relaxing moves the nearest atom, Si, by 0.22 Å inwards.", "The crystal's gap in r²SCAN is 4.90 eV, and the vacancy leaves 2.0 electrons in it, about 1.8 eV above the valence band. Its empty levels lie down to about 0.2 eV under the conduction band.", "A learned potential (PET-OMat) gave DFT its first guesses, and found no other low minimum by pushing the atoms around this vacancy. Also relaxed: O2, 0.06 eV higher (its largest move is Si's 0.19 Å and its highest filled level lies about 2.0 eV above the valence band); O4, 0.07 eV higher (its largest move is Si's 0.22 Å and its highest filled level lies about 1.8 eV above the valence band); O3, 0.16 eV higher (its largest move is Si's 0.26 Å and its highest filled level lies about 1.7 eV above the valence band); O1, 0.95 eV higher."]}, "run_times": {"this_property": ["The learned potential PET-OMat, relaxations of a supercell with a vacancy (95 atoms, 5 defect positions): 2.0 min on 16 vCPUs (AMD EPYC).", "r²SCAN relaxation in a fixed cell, 6 runs (4 k-points, spin-polarised): from 63 s (96 atoms, 5 steps) to 96 s (95 atoms, 7 steps) on 16 vCPUs (AMD EPYC), summing to 7.7 min.", "r²SCAN single point, 9 runs (spin-polarised): from 29 s (32 atoms, 48 k-points) to 1.9 min (95 atoms, 16 k-points) on 16 vCPUs (AMD EPYC), summing to 9.8 min.", "r²SCAN single point (32 atoms, 12 k-points, spin-polarised): 34 s on 4 vCPUs (AMD EPYC).", "Together these used 5.2 vCPU-hours.", "Its runs, timed or not, include those on the perfect crystal, but not any shared ones behind its element's energy."]}}